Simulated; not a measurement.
{"formula": "V2AlC", "space_group": "P6_3/mmc", "property": "the optical frequencies, with the atoms that move in each", "method": {"name": "lattice dynamics at Γ, starting from the crystal as relaxed in SCAN", "program": "VASP 6.6.1", "run_in": "SCAN", "as_run": ["VASP calculated the vibrations at Γ from displacements in SCAN, for the relaxed crystal."], "in_general": "The harmonic frequencies at the zone centre of the primitive cell are calculated in the ground state's own method and magnetic order, for a metal or an insulator. They leave out the longitudinal shift, anharmonicity and the rest of the zone, so they can't show that a crystal is stable. Against 15 or more crystals' measurements, r²SCAN's and HSE06's highest frequency was typically 2 or 3% off, more if soft. Our DFT code gives the force constants, or VASP the forces on displaced atoms, from which our own scripts take them. The scripts impose the crystal's symmetry and the acoustic sum rule, and find the modes."}, "notes": ["VASP calculated the vibrations at Γ from displacements in SCAN, for the relaxed crystal."], "structure": {"cell": {"a": 2.882, "c": 13.05}, "sites": [["V", "4f", "1/3", "2/3", 0.5858], ["Al", "2c", "1/3", "2/3", 0.25], ["C", "2a", 0, 0, 0]], "relaxed_in": "SCAN", "starting_structure": "a calculated one from the Materials Project"}, "values": {"lowest_optical_vibration_at_Γ_in_cm⁻¹": 111, "highest_vibration_at_Γ_without_the_longitudinal_shift_in_cm⁻¹": 706}, "notes_on_the_results": {"notes": ["Optical vibrations at Γ in cm⁻¹, each with the element that has the largest share of its kinetic energy: 111 (×2, 90% V), 161 (×2, 88% Al), 169 (90% V), 196 (×2, 81% Al), 260 (×2, 100% V), 260 (×2, 88% V), 266 (66% Al), 354 (81% Al), 368 (100% V), 398 (66% V), 665 (90% C), 666 (90% C), 706 (×2, 90% C), 706 (×2, 90% C).", "Each element's frequency in cm⁻¹, if one of its atoms moved in every primitive cell, all in step, with the other atoms held, as a root mean square over sites and directions: V 274, Al 233 and C 658. That leaves out the forces between an atom and its own copies, the nearest 2.9 Å away, so an atom that moved alone could be far faster. The root mean square of all the frequencies at Γ, with the three acoustic ones as zero, is 399 cm⁻¹."]}, "run_times": {"this_calculation": ["VASP, SCAN forces in one displaced cell for Γ phonons, 8 runs (8 atoms, 1,156 k-points): 4.9 to 51 min each on 16 vCPUs, summing to 2.0 h."]}}